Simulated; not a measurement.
{"formula": "Ce2CuSbS5", "space_group": "Ima2", "property": "effective masses", "method": {"name": "r²SCAN without spin–orbit coupling or phonons, as the bare bands' conductivity masses, averaged over each edge's carriers at 300 K", "program": "The DFT code and BoltzTraP2 26.3.1"}, "notes": ["A carrier's mass is the harmonic mean over directions.", "The distance to the next band is the least at one k-point, among the states within 0.1 eV of the edge.", "The masses are averaged over magnetic domains.", "Spin–orbit coupling on its heavy atoms can change the masses markedly.", "The moments are held in their order, which a real crystal may have lost at 300 K. Another order, even of nearly the same energy, can halve or double a heavy mass.", "Values are capped at 50 mₑ. A heavier mass is only rough, and the interpolation's noise can make it far too light.", "The remaining notes are on the crystal's structure and ground state.", "r²SCAN leaves the 4f electron of trivalent Ce at the Fermi level, which can make an insulator a metal. A partly filled 4f shell has several states in r²SCAN, and a calculation can end in one that is up to 0.1 eV per atom above the lowest.", "Beside the open 4f shell of trivalent Ce, Eu or Yb, the gap in r²SCAN usually opens at the 4f levels, and was 4 to 8 times too narrow in our tests on five oxides.", "r²SCAN can choose the wrong magnetic order, or give one to a crystal that really has none."], "caution": "Some of these results are doubtful; see the notes after them.", "values": {"electron_mass_mₑ": "over 50", "electron_masses_by_direction_mₑ": {"along b": "over 50", "along a": "over 50", "along c": "over 50"}, "electron_density_of_states_mass_mₑ": 30, "effective_density_of_conduction_states_at_300_K_per_cm3": 4.2e+21, "distance_to_the_next_conduction_band_of_its_spin_eV": 0.0, "hole_mass_mₑ": "over 50", "hole_masses_by_direction_mₑ": {"along b": "over 50", "along a": "over 50", "along c": "over 50"}, "hole_density_of_states_mass_mₑ": 24, "effective_density_of_valence_states_at_300_K_per_cm3": 2.9e+21, "distance_to_the_next_valence_band_of_its_spin_eV": 0.01}, "structure": {"cell": {"a": 13.255, "b": 7.535, "c": 7.65}, "sites": [["Ce", "4a", 0, 0, 0], ["Ce", "4b", 0.25, 0.139, 0.3849], ["Cu", "4a", 0, 0, 0.5339], ["Sb", "4b", 0.25, 0.6759, 0.2178], ["S", "4b", 0.25, 0.5094, 0.498], ["S", "8c", 0.1052, 0.1828, 0.6703], ["S", "8c", 0.1015, 0.6572, 0.8304]], "relaxed_in": "r²SCAN", "starting_structure": "a measured one from the Crystallography Open Database"}, "ground_state": {"method": "r²SCAN", "program": "dft", "energy_above_hull_meV_per_atom": 29, "magnetic_order": "antiferromagnetic"}, "notes_on_the_results": {"notes": ["Those differ slightly, which adds to the error of any difference between the runs, and can by itself fail a check.", "Electrons: 240 mₑ along b, 250 along a and 490 along c, with a harmonic mean of 290. Their density-of-states mass, with all bands and valleys, is 30.1 mₑ. At the edge's own wavevector, the next band of its spin lies 0.04 eV higher. Among the states within 0.1 eV of the edge, that vertical distance falls to zero.", "Holes: 250 mₑ along b, 870 along a and 880 along c, with a harmonic mean of 480. Their density-of-states mass, with all bands and valleys, is 23.5 mₑ. At the edge's own wavevector, the next band of its spin lies 0.02 eV lower. Among the states within 0.1 eV of the edge, that vertical distance falls to about 0.01 eV.", "The conduction band may be cerium's 4f, which r²SCAN misplaces.", "The magnetic cell is twice as large as the crystal's primitive cell. That folds the bands, so the next band can be the same one, brought from another wavevector.", "The interpolation failed our checks on a uniform k-mesh of 64 points, so these masses are from one of 240, with any finer points near the band edges.", "A check of the slopes at some points suggests that the interpolation makes the electrons about 10% too heavy.", "The remaining notes are on the crystal's structure and ground state.", "The ground state's band edges weren't searched for again with spin–orbit coupling, so its gap with that may be too wide."], "on_the_method": {"known_error": "We have no test on magnets or on bands as narrow as its electrons' and holes', whose masses depend strongly on the functional, and whose real carriers often hop as small polarons."}}, "run_times": {"this_property": ["r²SCAN single point with band energies (36 atoms, 64 k-points, bands at 34 k-points, spin-polarised): 79 min on 16 vCPUs (AMD EPYC).", "r²SCAN single point with band energies (36 atoms, 64 k-points, bands at 34 k-points, spin-polarised): 60 min on 32 vCPUs (AMD EPYC).", "r²SCAN single point with band energies, with its SCF unconverged, 2 runs (36 atoms, 64 k-points, bands at 34 k-points, spin-polarised): 31 to 43 min each on 16 vCPUs (AMD EPYC).", "r²SCAN single point with band energies, 11 runs (36 atoms, 64 k-points, spin-polarised): from 3.1 min (bands at 7 k-points) to 15 min (bands at 320 k-points) on 16 vCPUs (AMD EPYC), summing to 84 min.", "BoltzTraP2, band interpolation and Boltzmann transport, 2 runs (36 atoms, 20 bands): 5 s (34 irreducible k-points) and 46 s (151 irreducible k-points) on 4 vCPUs (AMD EPYC).", "Together these used 95 vCPU-hours."]}}